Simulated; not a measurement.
{"formula": "KSi2BO6", "space_group": "P2_12_12_1", "property": "electric field gradients and quadrupole couplings", "method": {"name": "r²SCAN", "program": "dft", "known_error": "In our tests on 74 crystals, 83 quadrupole couplings of various elements lay typically 10% from the measured ones, and within 25% four times in five, though small ones can be far off."}, "notes": ["The gradients are for atoms at rest. Vzz is the tensor's principal value of largest size. A coupling is the size of eQVzz/h, for the isotope's tabulated quadrupole moment Q (Stone, IAEA, INDC(NDS)-0833, 2021). A site's number counts its element's sites in the structure's order.", "The remaining notes are on the crystal's structure and ground state.", "The gap in r²SCAN is typically 20 to 30% too narrow, by our tests."], "values": {"sites": {"K": {"Vzz_1e21_V_per_m2": -1.46, "asymmetry": 0.59, "isotope": "39K", "quadrupole_coupling_size_MHz": 2.14, "highest_NQR_line_MHz": 1.13}, "Si1": {"Vzz_1e21_V_per_m2": 1.84, "asymmetry": 0.35}, "Si2": {"Vzz_1e21_V_per_m2": -1.55, "asymmetry": 0.33}, "B": {"Vzz_1e21_V_per_m2": 0.095, "asymmetry": 0.68, "Vzz_axis": "at 69° to its shortest bond (to O)", "isotope": "11B", "quadrupole_coupling_size_MHz": 0.093, "highest_NQR_line_MHz": 0.05}, "O1": {"Vzz_1e21_V_per_m2": 9.47, "asymmetry": 0.22, "isotope": "17O", "quadrupole_coupling_size_MHz": 5.86, "highest_NQR_line_MHz": 1.74}, "O2": {"Vzz_1e21_V_per_m2": 8.35, "asymmetry": 0.4, "isotope": "17O", "quadrupole_coupling_size_MHz": 5.17, "highest_NQR_line_MHz": 1.51}, "O3": {"Vzz_1e21_V_per_m2": 9.14, "asymmetry": 0.4, "isotope": "17O", "quadrupole_coupling_size_MHz": 5.66, "highest_NQR_line_MHz": 1.65}, "O4": {"Vzz_1e21_V_per_m2": 9.61, "asymmetry": 0.13, "isotope": "17O", "quadrupole_coupling_size_MHz": 5.95, "highest_NQR_line_MHz": 1.78}, "O5": {"Vzz_1e21_V_per_m2": 8.46, "asymmetry": 0.2, "isotope": "17O", "quadrupole_coupling_size_MHz": 5.24, "highest_NQR_line_MHz": 1.56}, "O6": {"Vzz_1e21_V_per_m2": 8.87, "asymmetry": 0.37, "isotope": "17O", "quadrupole_coupling_size_MHz": 5.49, "highest_NQR_line_MHz": 1.6}}}, "structure": {"cell": {"a": 4.705, "b": 9.96, "c": 10.445}, "sites": [["K", "4a", 0.2004, 0.0332, 0.3112], ["Si", "4a", 0.2134, 0.3915, 0.4349], ["Si", "4a", 0.2339, 0.3016, 0.9244], ["B", "4a", 0.2101, 0.2315, 0.6572], ["O", "4a", 0.0136, 0.3043, 0.3408], ["O", "4a", 0.0245, 0.8046, 0.472], ["O", "4a", 0.0454, 0.12, 0.6035], ["O", "4a", 0.1117, 0.255, 0.7891], ["O", "4a", 0.1234, 0.5502, 0.4197], ["O", "4a", 0.1663, 0.357, 0.5851]], "relaxed_in": "r²SCAN", "starting_structure": "a measured one from the Crystallography Open Database"}, "ground_state": {"method": "r²SCAN", "program": "dft", "energy_above_hull_meV_per_atom": 0, "magnetic_order": "none"}, "notes_on_the_results": {"notes": ["By Löwdin's projections, B's p orbital along the axis of Vzz holds 0.58 electrons, and the two across it 0.59 each on average. These counts move charge from anions to cations, so they compare only between sites with like neighbours, and to about 0.03 electron. In our tests an imbalance of under 0.2 electron followed the gradient poorly."]}, "run_times": {"this_property": ["r²SCAN single point with electric field gradients (40 atoms, 84 k-points): 17 s on 16 vCPUs (AMD EPYC).", "r²SCAN single point (40 atoms, 84 k-points): 25 s on 16 vCPUs (AMD EPYC).", "Together these used 11 vCPU-minutes."]}}